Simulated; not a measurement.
{"step": "cyclo[C(O)CCH2CH2CHCCH2CH2]* + O* → cyclo[C(O)CCHCH2CHCCH2CH2]* + OH*", "face": "Pt(111)", "about": "Part of a network of reactions for the thermal atomic layer deposition of Pt on itself. The slab was cut from the crystal at rev-vdW-DF2's lattice (a = 3.954 Å), and is 6.8 Å thick, with its lowest 50% of atoms held. In rev-vdW-DF2's tests of this slab with Cl, CO and an adatom, a finer k-mesh than the energies' moved an energy of adsorption by up to 0.02 eV (1.5%), a wider cell (where the site was the same) by 0.03 eV (1.7%), and more held layers by 0.04 eV (2.7%), where the percentages are of those energies' mean size.", "method": "Plane-wave PAW DFT in our DFT code. rev-vdW-DF2 made the structures and vibrations, from starts that learned potentials proposed, and r²SCAN+rVV10, optB88-vdW and RPBE are single points on those structures. optB88-vdW is close kin to rev-vdW-DF2, so their agreement shows little, and RPBE has no dispersion, so it binds large fragments too weakly. A star marks what is adsorbed. Each fragment is alone in its cell on a clean face, where a film that grows is crowded and rough. Energies are electronic, with no zero-point energy unless they say so. The slab is Pt100, with its lowest 50 atoms held, in a cell of 1.69 nm² by 25 Å, with a dipole correction. Its k-mesh is 2×2 shifted for structures and 2×2 shifted for energies, which are extrapolated from a Gaussian smearing of 0.2 eV. Each energy had a search for lower electronic states. rev-vdW-DF2's also tested for a magnet, and the other methods have spin only where it found one. Wavenumbers are with the slab held still, so by the reduced mass the stretch of a bond to one of its atoms is too low, by up to about half where that atom is much the lighter. Reactants and products are each at their lowest found, and apart, from runs that aren't among those timed here. Atoms count as bonded within 1.22 times the sum of their covalent radii plus 0.1 Å, and hollows of different stacking aren't told apart.", "search": "The learned potential PET-MAD began 18 scans and 40 guesses with the bonds half made, and refined the lowest, which it also tried at 24 other places. Another learned potential climbed from 32 copies of the lowest tops. DFT tried 1 of the lowest paths, and a lower one may exist. Moves between sites and conformers are taken to be faster than the step. One calculator jumped between all these structures, which is the likely cause of any warning on its trajectory's energy.", "known_errors": ["Against 15 barriers of small molecules on Ru, Rh, Ir and NiAl, derived from measurements (three are those of functionals that match molecular beams, one of them RPBE), the mean absolute error was 0.41 eV (46% of the mean size) in rev-vdW-DF2, 0.50 (55%) in r²SCAN+rVV10, 0.35 (39%) in optB88-vdW and 0.16 (18%) in RPBE. On average rev-vdW-DF2 put the 7 from the gas 0.56 eV (77%) too low, the 5 splittings on the surface 0.29 eV (31%) too low and the 3 recombinations 0.28 eV (22%) too high. In rev-vdW-DF2, 29 differences between them of over 0.2 eV (0.87 on average) were 58% off, and 86% had the right sign. So rev-vdW-DF2 missed our pass mark (0.2 eV and 25%, with differences under 50% off and 85% right in sign). RPBE met it. Trends between faces are barely tested. No measured case had a halogen, a precursor or a large ligand, or was on Mo or a silicide.", "A random 162 steps were searched again on PET-MAD alone, about three times as hard and from another seed. In rev-vdW-DF2 its top was over 0.1 eV lower (about 14% of a typical barrier) in 24, and that much higher in 11. Only 10 of the lower ones were converged saddles that lead to the products, and those were at most 0.5 eV lower.", "As a test of the program alone, VASP made r²SCAN+rVV10 single points on the same structures for 1099 steps of smaller fragments without spin. Its barriers differed from our DFT code's by a mean 0.004 eV (0.6% of their mean size), and by at most 0.03."], "outcome": "The top is a saddle that was converged on DFT's forces, with a negative curvature along its mode. DFT relaxations from its two sides gave the structures before and after it. Those could stop at 0.05 eV/Å, so either may be a shelf and no true minimum.", "top_above_the_reactants_eV": {"rev-vdW-DF2": 1.02, "r²SCAN+rVV10": 1.16, "optB88-vdW": 1.08, "RPBE": 1.08, "range": "0.14 eV, 13% of their mean size (0.14 eV without RPBE)"}, "reaction_energy_eV": {"rev-vdW-DF2": -0.48, "r²SCAN+rVV10": -0.47, "optB88-vdW": -0.42, "RPBE": -0.46, "range": "0.06 eV, 13% of their mean size (0.06 eV without RPBE)", "signs": "agree"}, "rates": {"about": "By transition-state theory, at kT/h over the highest in free energy of the top and the two sides, with no tunnelling, diffusion or count of equivalent paths. Where two fragments meet, a constant is per site, and is to be multiplied by both coverages. The adsorbate's atoms vibrate harmonically on a rigid slab, with imaginary modes and those under 50 cm⁻¹ raised to that, which understates the entropy of what is loosely bound.", "°C": [200, 300, 400], "forward": {"rev-vdW-DF2_zero_point_change_to_the_top_eV": -0.16, "rev-vdW-DF2_prefactor_over_the_top_at_300_°C_per_s": "6.7e+12", "log10_rate_constant_per_s": {"rev-vdW-DF2": [3.6, 5.2, 6.4], "r²SCAN+rVV10": [2.0, 4.0, 5.3], "optB88-vdW": [2.9, 4.7, 6.0], "RPBE": [3.0, 4.8, 6.0], "range": [1.6, 1.2, 1.1], "range_without_RPBE": [1.6, 1.2, 1.1]}}, "backward": {"rev-vdW-DF2_zero_point_change_to_the_top_eV": -0.15, "rev-vdW-DF2_prefactor_over_the_top_at_300_°C_per_s": "5.1e+12", "log10_rate_constant_per_s": {"rev-vdW-DF2": [-1.8, 0.8, 2.6], "r²SCAN+rVV10": [-3.2, -0.4, 1.6], "optB88-vdW": [-1.8, 0.7, 2.5], "RPBE": [-2.2, 0.5, 2.3], "range": [1.4, 1.2, 1.0], "range_without_RPBE": [1.4, 1.2, 1.0]}}}, "in_rev-vdW-DF2": {"apart": {"cyclo[C(O)CCH2CH2CHCCH2CH2]*": "O to 1 Pt; C to 2 Pt (×2); C to 1 Pt", "O*": "O to 3 Pt", "OH*": "O to 2 Pt", "cyclo[C(O)CCHCH2CHCCH2CH2]*": "O to 1 Pt; C to 2 Pt (×2); C to 1 Pt (×2)"}, "along_the_path": {"before": {"eV_against_the_top_on_the_structures_mesh": -0.85, "parting_C4–H6_Å": 1.09, "forming_H6–O19_Å": 1.99, "bonded": "O to 1 Pt; C to 2 Pt (×2); C to 1 Pt; O to 3 Pt"}, "top": {"eV_against_the_top_on_the_structures_mesh": 0.0, "parting_C4–H6_Å": 1.39, "forming_H6–O19_Å": 1.53, "bonded": "O to 1 Pt; C to 2 Pt (×2); C to 1 Pt (×2); H to 1 Pt; O to 2 Pt"}, "after": {"eV_against_the_top_on_the_structures_mesh": -1.28, "parting_C4–H6_Å": 2.35, "forming_H6–O19_Å": 0.98, "bonded": "O to 1 Pt; C to 2 Pt (×2); C to 1 Pt (×2); O to 2 Pt"}}, "at_the_top": {"bonds_to_the_slab_Å": {"O1–Pt(s)": [2.13], "C3–Pt(s)": [2.05, 2.15], "C4–Pt(s)": [2.31], "H6–Pt(s)": [1.83], "C10–Pt(s)": [2.08], "C12–Pt(s)": [2.04, 2.12], "O19–Pt(s)": [2.02, 2.04]}, "own_bonds_Å": {"O1–C2": 1.27, "C2–C3": 1.47, "C3–C4": 1.51, "C4–H6": 1.39, "C4–C7": 1.54, "C7–C10": 1.53, "C10–C12": 1.49, "C12–C13": 1.53, "C2–C16": 1.51, "C13–C16": 1.56}, "bader_charge_e": -0.78, "bader_charges_e": {"O1": -1.03, "C2": 0.79, "C3": -0.16, "C4": -0.14, "C7": 0.05, "C10": -0.04, "C12": -0.12, "C13": 0.05, "C16": 0.03, "O19": -0.75}, "work_function_eV": {"clean": 5.94, "with_it": 5.0}, "d_band_centre_of_the_bonded_atoms_when_clean_eV": -2.17, "largest_move_of_a_slab_atom_Å": 0.22, "wavenumbers_cm-1": "1174i 149 153 201 216 221 244 255 313 344 345 380 393 405 431 479 545 556 601 627 682 693 767 798 831 853 865 917 942 956 994 1005 1039 1069 1086 1119 1151 1160 1188 1221 1246 1260 1283 1311 1389 1400 1405 1418 1449 2861 2894 2901 2923 2946 2962 2987 3040", "structure_Å": "O1 0.00 0.00 2.12; C2 -1.20 0.32 2.40; C3 -2.00 1.27 1.63; C4 -3.29 1.86 2.15; H5 -3.03 2.63 2.91; H6 -3.75 3.04 1.58; C7 -4.42 0.98 2.73; H8 -4.21 0.76 3.79; H9 -5.35 1.57 2.73; C10 -4.69 -0.35 2.01; H11 -5.46 -0.91 2.57; C12 -3.52 -1.22 1.70; C13 -2.63 -1.67 2.85; H14 -1.90 -2.41 2.49; H15 -3.25 -2.17 3.62; C16 -1.83 -0.50 3.51; H17 -2.47 0.12 4.15; H18 -1.02 -0.92 4.11; O19 -3.88 4.55 1.47; Pt(s) 0.38 -0.07 0.03; Pt(s) -2.47 -0.21 0.15; Pt(s) -1.11 2.35 0.13; Pt(s) -3.97 2.20 -0.03; Pt(s) -5.45 -0.11 0.09; Pt(s) -3.93 -2.54 0.20; Pt(s) -5.34 4.83 0.09; Pt(s) -2.46 4.89 0.08"}}, "notes": ["Whatever has over nine atoms other than H is in a wider cell than the rest. Each energy is taken against its own cell's clean slab."], "run_times": ["a search for a fragment's poses with the learned potential PET-MAD (118 atoms): 826 s on 16 vCPUs (AMD EPYC).", "a search for a step's saddles with the learned potential PET-MAD (119 atoms): 2,391 s on 16 vCPUs (Intel Xeon).", "rev-vdW-DF2 search for a saddle and its ends in our DFT code, with the learned potential PET-MAD choosing the steps (119 atoms): 1,541 s on 16 vCPUs (Intel Xeon).", "rev-vdW-DF2 relaxation of a slab in our DFT code (100 atoms): 124 s on 16 vCPUs (Intel Xeon).", "rev-vdW-DF2 single point on a slab in our DFT code, with a search for lower electronic states, 3 runs (100 to 119 atoms): 39 to 723 s each on 16 vCPUs (AMD EPYC, Intel Xeon).", "r²SCAN+rVV10 single point on a slab in our DFT code, with a search for lower electronic states, 2 runs (100 to 119 atoms): 258 to 399 s each on 16 vCPUs (AMD EPYC, Intel Xeon).", "optB88-vdW single point on a slab in our DFT code, with a search for lower electronic states, 2 runs (100 to 119 atoms): 83 to 118 s each on 16 vCPUs (AMD EPYC).", "RPBE single point on a slab in our DFT code, with a search for lower electronic states, 2 runs (100 to 119 atoms): 83 to 174 s each on 16 vCPUs (AMD EPYC, Intel Xeon).", "searches for saddles and their ends with a learned potential, and not DFT (119 atoms): 25 s on one shared H100.", "rev-vdW-DF2 force constants of an adsorbate by finite differences in our DFT code, 4 runs (119 atoms): 783 to 1,682 s each on 16 vCPUs (AMD EPYC)."]}